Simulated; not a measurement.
{"formula": "Hf2Pt2SnGe", "space_group": "Pm", "property": "relaxed structure and formation energy", "method": {"name": "r²SCAN", "program": "dft", "known_error": "On alloys and other crystals with few anions or none in our tests, it missed measured formation enthalpies by 0.05 eV per atom and volumes by 1.5% on average. Its competing phases and elements may have used any of our builds. Put on one zero, their energies agreed within 0.13 meV per atom in nine of ten, but about one magnetic run in fifty ended in another state."}, "notes": ["A learned potential took the relaxation's first steps, and DFT finished it. No distortion of lower symmetry was looked for, except any that an order of spins or orbitals brings, so the crystal may be unstable against one.", "The values with spin–orbit coupling rest on a further run, with no atom moved. All the others leave it out.", "The hull is built from a list of measured and predicted phases of these elements, in the same method. Most of those were relaxed by a learned potential and then loosely by DFT, which in a few left the potential's cell as it was.", "In our tests the cohesive energies of 22 transition metals missed by 0.4 eV per atom on average, and a compound carries its elements' errors in proportion.", "A label such as Hf1 counts that element's sites, in the structure's order.", "Our list of phases has no other structure of this formula, so none was compared.", "In an intermetallic compound, boride, carbide or silicide of a transition metal, the gap in r²SCAN can be too wide as well as too narrow.", "With spin–orbit coupling a gap in r²SCAN is usually too narrow, so it needn't be nearer the real one than the gap without."], "caution": "Some of these results are doubtful; see the notes after them.", "values": {"formation_energy_eV_per_atom": -1.063, "energy_above_hull_meV_per_atom": 15, "cohesive_energy_eV_per_atom": 6.27, "band_gap_eV": 1.14, "gap_is_direct": true, "least_direct_gap_eV": 1.14, "density_g_per_cm3": 12.8, "volume_Å3_per_atom": 20.29, "magnetic_order": "none", "formation_energy_with_spin_orbit_eV_per_atom": -1.065, "band_gap_with_spin_orbit_eV": 1.03, "least_direct_gap_with_spin_orbit_eV": 1.03, "dimensions_of_bonding": 3, "is_polar": true, "nearest_neighbours_Å": {"Hf–Pt": 2.64, "Pt–Ge": 2.65, "Pt–Sn": 2.71}, "neighbours": {"Hf1": "4 Pt (1 at 2.64, 1 at 2.65 and 2 at 2.69 Å), 5 Ge (1 at 3.07, 2 at 3.11 and 2 at 3.12 Å) and 1 Sn at 3.16 Å", "Hf2 and Hf8": "4 Pt at 2.68 to 2.75 Å, 2 Ge at 3.09 to 3.15 Å and 4 Sn at 3.10 to 3.16 Å", "Hf3 and Hf5": "4 Pt at 2.67 to 2.81 Å, 3 Ge at 3.07 to 3.10 Å and 3 Sn at 3.15 to 3.19 Å", "Hf4 and Hf6": "4 Pt at 2.64 to 2.76 Å, 2 Sn at 3.10 to 3.13 Å and 4 Ge at 3.10 to 3.13 Å", "Hf7": "4 Pt (2 at 2.71 and 2 at 2.74 Å), 1 Ge at 3.08 Å and 5 Sn (2 at 3.12, 2 at 3.13 and 1 at 3.19 Å)", "Pt1, Pt4 and Pt6": "4 Hf at 2.64 to 2.70 Å, 3 Ge at 2.66 to 2.70 Å and 1 Sn at 2.74 to 2.76 Å", "Pt2": "4 Sn (3 at 2.71 and 1 at 2.72 Å) and 4 Hf (2 at 2.74, 1 at 2.75 and 1 at 2.77 Å)", "Pt3, Pt7 and Pt8": "4 Hf at 2.67 to 2.76 Å, 2 Ge at 2.65 to 2.68 Å and 2 Sn at 2.73 to 2.75 Å", "Pt5": "1 Ge at 2.67 Å, 4 Hf (3 at 2.70 and 1 at 2.81 Å) and 3 Sn (2 at 2.72 and 1 at 2.73 Å)", "Sn1, Sn2, Sn3 and Sn4": "4 Pt at 2.71 to 2.76 Å and 6 Hf at 3.10 to 3.19 Å", "Ge1, Ge2, Ge3 and Ge4": "4 Pt at 2.65 to 2.70 Å and 6 Hf at 3.07 to 3.15 Å"}, "lowest_mixture_of_other_formulas": [{"formula": "HfPtGe", "space_group": "F-43m", "share_of_atoms": 0.5, "formation_energy_eV_per_atom": -1.07, "structure_is_by_analogy": true}, {"formula": "HfPtSn", "space_group": "F-43m", "share_of_atoms": 0.5, "formation_energy_eV_per_atom": -1.085, "structure_is_from": "OQMD"}], "energy_above_that_mixture_meV_per_atom": 15}, "structure": {"cell": {"a": 10.815, "b": 4.416, "c": 10.818, "beta": 109.5}, "sites": [["Hf", "1a", 0, 0, 0], ["Hf", "1a", 0.2441, 0, 0.7517], ["Hf", "1a", 0.4933, 0, 0.4897], ["Hf", "1a", 0.7492, 0, 0.2476], ["Hf", "1b", 0.1211, 0.5, 0.3674], ["Hf", "1b", 0.37, 0.5, 0.1225], ["Hf", "1b", 0.6267, 0.5, 0.8767], ["Hf", "1b", 0.8686, 0.5, 0.6216], ["Pt", "1a", 0.2442, 0, 0.9992], ["Pt", "1a", 0.497, 0, 0.7473], ["Pt", "1a", 0.7408, 0, 0.4919], ["Pt", "1a", 0.9981, 0, 0.244], ["Pt", "1b", 0.1201, 0.5, 0.6271], ["Pt", "1b", 0.3695, 0.5, 0.3662], ["Pt", "1b", 0.6271, 0.5, 0.1278], ["Pt", "1b", 0.8777, 0.5, 0.8773], ["Sn", "1a", 0.4977, 0, 0.999], ["Sn", "1a", 0.7472, 0, 0.7473], ["Sn", "1a", 0.9964, 0, 0.4972], ["Sn", "1b", 0.3708, 0.5, 0.6218], ["Ge", "1a", 0.2459, 0, 0.2454], ["Ge", "1b", 0.1212, 0.5, 0.8739], ["Ge", "1b", 0.6207, 0.5, 0.3703], ["Ge", "1b", 0.8736, 0.5, 0.1227]], "relaxed_in": "r²SCAN", "before_relaxation": {"source": "a calculated one from the Open Quantum Materials Database", "space_group": "Pm", "cell": {"a": 10.87, "b": 4.437, "c": 10.873, "beta": 109.49}, "sites": [["Hf", "1a", 0, 0, 0], ["Hf", "1a", 0.2446, 0, 0.7517], ["Hf", "1a", 0.4943, 0, 0.4901], ["Hf", "1a", 0.7493, 0, 0.2476], ["Hf", "1b", 0.1216, 0.5, 0.3671], ["Hf", "1b", 0.3699, 0.5, 0.1225], ["Hf", "1b", 0.6269, 0.5, 0.8771], ["Hf", "1b", 0.8696, 0.5, 0.622], ["Pt", "1a", 0.2439, 0, 0.9992], ["Pt", "1a", 0.4975, 0, 0.7477], ["Pt", "1a", 0.7418, 0, 0.4923], ["Pt", "1a", 0.9981, 0, 0.2437], ["Pt", "1b", 0.1208, 0.5, 0.6271], ["Pt", "1b", 0.3703, 0.5, 0.3663], ["Pt", "1b", 0.6269, 0.5, 0.1281], ["Pt", "1b", 0.8781, 0.5, 0.8777], ["Sn", "1a", 0.4975, 0, 0.9991], ["Sn", "1a", 0.7478, 0, 0.7475], ["Sn", "1a", 0.9971, 0, 0.4969], ["Sn", "1b", 0.3714, 0.5, 0.6216], ["Ge", "1a", 0.2464, 0, 0.2459], ["Ge", "1b", 0.1215, 0.5, 0.8738], ["Ge", "1b", 0.6216, 0.5, 0.3709], ["Ge", "1b", 0.8733, 0.5, 0.1228]]}}, "notes_on_the_results": {"notes": ["The formation energy is relative to hcp Hf, fcc Pt, grey Sn and diamond Ge.", "No moments survive from a start with parallel spins.", "The band gap is direct, at Γ.", "Its band edges weren't searched for again with spin–orbit coupling, so its gap with that may be too wide."]}, "run_times": {"relaxation_and_ground_state": ["The learned potential PET-MAD, first guess at the structure, which DFT may not use (24 atoms): 13 s on 4 vCPUs (AMD EPYC).", "r²SCAN single point, 2 runs (24 atoms): 20 s (84 k-points) and 25 s (24 k-points, spin-polarised) on 16 vCPUs.", "r²SCAN single point (24 atoms, 16 k-points): 16 s on 4 vCPUs (AMD EPYC).", "r²SCAN relaxation (24 atoms, 24 k-points, 4 steps): 27 s on 16 vCPUs (Intel Xeon).", "r²SCAN single point with band energies, 2 runs (24 atoms, 24 k-points): 11 s (bands at 10 k-points) and 31 s (bands at 57 k-points) on 16 vCPUs (AMD EPYC).", "r²SCAN+SOC single point with band energies (24 atoms, 16 k-points, bands at 12 k-points): 40 s on 16 vCPUs (AMD EPYC).", "Together these used 43 vCPU-minutes."]}}